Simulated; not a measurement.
{"formula": "Na6Sn2S7", "space_group": "C2/c", "property": "Bader charges", "method": {"name": "r²SCAN, with Bader's analysis of the density", "program": "our DFT code", "known_error": "In our tests on over 100 crystals, our DFT code's and VASP's mean charges of an element differed by 0.01 e in the median, and by about 0.3 e at most, in perchlorates, where our DFT code's match a calculation with all the electrons."}, "notes": ["Sites are numbered by element in the order of the structure's list, and are given only where an element's atoms differ by 0.05 e or more.", "A Bader charge is not an oxidation state: in a salt it's usually smaller, and in an alloy it also counts how the atoms share the space.", "Our own script averages the atoms' charges, and gives any maximum of the density on a bond between two like atoms of a non-metal or metalloid to those atoms.", "The values leave out spin–orbit coupling.", "The remaining notes are on the crystal's structure and ground state.", "The gap in r²SCAN is typically 20 to 30% too narrow, by our tests."], "values": {"mean_charges_e": {"Na": 0.87, "Sn": 1.58, "S": -1.19}, "charges_of_unlike_sites_e": {"S1": -1.04, "S2": -1.2, "S3": -1.21, "S4": -1.25}, "mean_basin_volumes_Å3": {"Na": 10.4, "Sn": 18.1, "S": 38.6}}, "structure": {"cell": {"a": 9.38, "b": 10.741, "c": 15.234, "beta": 105.42}, "sites": [["Na", "4a", 0, 0, 0], ["Na", "4e", 0, 0.0689, 0.25], ["Na", "8f", 0.1004, 0.3565, 0.5742], ["Na", "8f", 0.2237, 0.2287, 0.8631], ["Sn", "8f", 0.159, 0.4118, 0.3644], ["S", "4e", 0, 0.5466, 0.25], ["S", "8f", 0.0408, 0.2294, 0.3966], ["S", "8f", 0.1216, 0.1341, 0.679], ["S", "8f", 0.2029, 0.4376, 0.9845]], "relaxed_in": "r²SCAN", "starting_structure": "a measured one from the Crystallography Open Database"}, "ground_state": {"method": "r²SCAN", "program": "our DFT code", "energy_above_hull_meV_per_atom": 17, "magnetic_order": "none"}, "run_times": {"this_property": ["Our DFT code, r²SCAN single point with Bader charges (30 atoms, 60 k-points): 19 s on 16 vCPUs (AMD EPYC)."]}}